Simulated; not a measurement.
{"formula": "Li2ZnSnSe4", "space_group": "Pc", "property": "surface energy and band edges", "of": {"face": "(1 0 0)", "terminations": ["half a plane of Li, with Se at 0.61 Å beneath it as cut", "half a plane of Li, with Se at 0.69 Å and Zn at 1.33 Å beneath it as cut"]}, "method": {"name": "r²SCAN on a slab", "program": "dft"}, "notes": ["The cut leaves half of one plane on each side, and a face that ends in a whole plane can have very different values.", "The cut breaks 7.9 Li–Se (2.55 to 2.59 Å) and 2.6 Zn–Se (2.45 Å) bonds per nm², for the two new faces together.", "The slab's two sides differ, so its energy and stress are their means, and any pair of numbers is in the order of the terminations.", "The slab is bare and stoichiometric. A learned potential (PET-OMat) chose its cut.", "The values leave out spin–orbit coupling.", "The remaining notes are on the crystal's structure and ground state.", "The gap in r²SCAN is typically 20 to 30% too narrow, by our tests."], "caution": "Some of these results are doubtful; see the notes after them.", "structure": {"cell": {"a": 6.732, "b": 7.068, "c": 10.738, "beta": 128.78}, "sites": [["Li", "2a", 0, 0.1598, 0], ["Li", "2a", 0.2534, 0.335, 0.755], ["Zn", "2a", 0.7475, 0.3249, 0.2509], ["Sn", "2a", 0.4995, 0.1729, 0.5028], ["Se", "2a", 0.1166, 0.1822, 0.4982], ["Se", "2a", 0.382, 0.3277, 0.2515], ["Se", "2a", 0.6275, 0.1673, 0.0086], ["Se", "2a", 0.8689, 0.3455, 0.7507]], "relaxed_in": "r²SCAN", "starting_structure": "a measured one from the Crystallography Open Database", "slab": {"atoms": 48, "thickness_A": 15.7, "surface_cell": {"a": 7.07, "b": 10.74, "gamma": 90.0}}}, "values": {"mean_surface_energy_J_per_m2": null, "ionisation_energy_eV": null, "electron_affinity_eV": null}, "ground_state": {"method": "r²SCAN", "program": "dft", "energy_above_hull_meV_per_atom": 0, "magnetic_order": "none"}, "notes_on_the_results": {"notes": ["As cut, the slab has an electric field inside, from a polar cut or from charge that passes between its sides, and it wasn't relaxed. Another termination of this face needn't have one. Such a field tilts a slab's levels, and makes its energy depend on its thickness. So its figures are unreliable, and none is given as a value."], "on_the_method": {"known_error": "None applies, since it gives no value."}}, "run_times": {"this_property": ["The learned potential PET-OMat, first guess at the structure, which DFT may not use (16 atoms): 8 s on 4 vCPUs (Intel Xeon).", "The learned potential PET-OMat, screening and relaxations of candidate slabs, 5 runs (at most 128 atoms): from 68 s (1 face) to 17 min (16 faces) on 16 vCPUs, summing to 23 min.", "r²SCAN relaxation in a fixed cell (32 atoms, 6 k-points, cell with vacuum, 4 steps): 3.4 min on 4 vCPUs (AMD EPYC 7R43).", "r²SCAN relaxation in a fixed cell (48 atoms, 6 k-points, cell with vacuum, 5 steps): 17 s on 16 vCPUs (AMD EPYC).", "r²SCAN single point, 7 runs: from 16 s (16 atoms, 36 k-points) to 53 s (32 atoms, 9 k-points, cell with vacuum) on 4 vCPUs, summing to 3.7 min.", "r²SCAN single point, 14 runs: from 18 s (48 atoms, 6 k-points, cell with vacuum) to 3.6 min (48 atoms, 48 k-points, cell with vacuum) on 16 vCPUs, summing to 22 min.", "r²SCAN single point with band energies (48 atoms, 9 k-points, bands at 20 k-points, cell with vacuum): 2.2 min on 16 vCPUs (Intel Xeon).", "r²SCAN single point with band energies, 2 runs (16 atoms, bands at 1 k-point): 22 s (3×3×3 k-mesh) and 37 s (36 k-points) on 4 vCPUs (Intel Xeon).", "HSE06 single point with band energies (16 atoms, 36 k-points, bands at 3 k-points): 1.9 min on 16 vCPUs (Intel Xeon).", "HSE06 single point (32 atoms, 4 k-points, cell with vacuum): 95 s on 16 vCPUs (Intel Xeon).", "Together these used 14 vCPU-hours.", "These runs were for 7 cuts of its faces together."]}}